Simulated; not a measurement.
{"formula": "Li2PbHfF8", "space_group": "I-4", "property": "relaxed structure and formation energy", "method": {"name": "r²SCAN", "program": "dft", "known_error": "On oxides and halides in our tests, it missed measured formation enthalpies by 0.07 eV per atom and volumes by 1% on average. Its competing phases and elements may have used any of our builds. Put on one zero, their energies agreed within 0.13 meV per atom in nine of ten, but about one magnetic run in fifty ended in another state."}, "notes": ["A learned potential took the relaxation's first steps, and DFT finished it. No distortion of lower symmetry was looked for, except any that an order of spins or orbitals brings, so the crystal may be unstable against one.", "The values with spin–orbit coupling rest on a further run, with no atom moved. All the others leave it out. In our tests on four compounds of Pb, formation energies lay 0.12 eV per atom below measured enthalpies on average without the coupling, and 0.03 below with it.", "The hull is built from a list of measured and predicted phases of these elements, in the same method. Most of those were relaxed by a learned potential and then loosely by DFT, which in a few left the potential's cell as it was.", "In our tests the cohesive energies of 22 transition metals missed by 0.4 eV per atom on average, and a compound carries its elements' errors in proportion.", "Without spin–orbit coupling, which lowers free atoms of Tl, Pb, Bi and Po, the cohesive energy is too high.", "A label such as Li1 counts that element's sites, in the structure's order.", "The formation energy is relative to bcc Li, fcc Pb, hcp Hf and F₂ molecules.", "Our list of phases has no other structure of this formula, so none was compared.", "The gap of a halide in r²SCAN is typically 25 to 35% too narrow, by our tests.", "With spin–orbit coupling a gap in r²SCAN is usually too narrow, so it needn't be nearer the real one than the gap without."], "structure": {"cell": {"a": 5.171, "c": 11.134}, "sites": [["Li", "2a", 0, 0, 0], ["Li", "2c", 0, 0.5, 0.25], ["Pb", "2b", 0, 0, 0.5], ["Hf", "2d", 0, 0.5, 0.75], ["F", "8g", 0.1259, 0.2836, 0.9062], ["F", "8g", 0.1866, 0.7885, 0.3104]], "relaxed_in": "r²SCAN", "before_relaxation": {"source": "a calculated one, made by putting other elements into a structure from the Materials Project or the Crystallography Open Database and relaxing it with the learned potential PET-OMat", "space_group": "I-4", "cell": {"a": 5.24, "c": 11.229}, "sites": [["Li", "2a", 0, 0, 0], ["Li", "2c", 0, 0.5, 0.25], ["Pb", "2b", 0, 0, 0.5], ["Hf", "2d", 0, 0.5, 0.75], ["F", "8g", 0.1276, 0.2859, 0.9062], ["F", "8g", 0.1916, 0.7882, 0.3101]]}}, "values": {"formation_energy_eV_per_atom": -3.417, "energy_above_hull_meV_per_atom": 12, "cohesive_energy_eV_per_atom": 5.03, "band_gap_eV": 6.28, "gap_is_direct": false, "least_direct_gap_eV": 6.39, "density_g_per_cm3": 6.15, "volume_Å3_per_atom": 12.4, "magnetic_order": "none", "formation_energy_with_spin_orbit_eV_per_atom": -3.382, "band_gap_with_spin_orbit_eV": 5.55, "least_direct_gap_with_spin_orbit_eV": 5.65, "dimensions_of_bonding": 3, "is_polar": false, "nearest_neighbours_Å": {"Li–F": 1.9, "Hf–F": 2.07, "Pb–F": 2.47}, "neighbours": {"Li1": "4 F at 1.91 Å [LiF₄ tetrahedron, angles 107 to 114°]", "Li2": "4 F at 1.90 Å [LiF₄, with angles of 97 and 139°]", "Pb": "8 F (4 at 2.47 and 4 at 2.57 Å) [PbF₈ triangular dodecahedron]", "Hf": "8 F (4 at 2.07 and 4 at 2.17 Å) [HfF₈ triangular dodecahedron]", "F1": "1 Li at 1.91 Å, 1 Hf at 2.17 Å and 1 Pb at 2.47 Å", "F2": "1 Li at 1.90 Å, 1 Hf at 2.07 Å and 1 Pb at 2.57 Å"}, "shortest_distances_of_other_pairs_Å": {"Li–Pb": 3.66, "Li–Hf": 3.66, "Li–Li": 3.8, "Pb–Hf": 3.8}, "lowest_mixture_of_other_formulas": [{"formula": "Pb3HfF10", "space_group": "Cmcm", "share_of_atoms": 0.389, "formation_energy_eV_per_atom": -3.132, "structure_is_by_analogy": true}, {"formula": "Li4HfF8", "space_group": "Pnma", "share_of_atoms": 0.361, "formation_energy_eV_per_atom": -3.551, "structure_is_by_analogy": true}, {"formula": "Li2HfF6", "space_group": "P-31m", "share_of_atoms": 0.25, "formation_energy_eV_per_atom": -3.712}], "energy_above_that_mixture_meV_per_atom": 12}, "notes_on_the_results": {"notes": ["Through its 4 F, each Li shares corners with 4 Pb and 4 Hf. Through its 8 F, Pb shares edges with 4 Hf, and corners with 8 Li. Through its 8 F, Hf shares edges with 4 Pb, and corners with 8 Li.", "No moments survive from a start with parallel spins.", "The band gap is indirect, from the zone-boundary point k = (0, 0, 1) to the zone-boundary point k = (0.5, 0.5, 0). The least direct gap lies at the zone-boundary point k = (0.5, 0.5, 0). Here k is in the reciprocal axes of the conventional cell."]}, "run_times": {"relaxation_and_ground_state": ["The learned potential PET-MAD, first guess at the structure, which DFT may not use (12 atoms): 11 s on 4 vCPUs (AMD EPYC).", "r²SCAN single point, 3 runs (12 atoms): from 7 s (36 k-points) to 15 s (245 k-points) on 4 vCPUs (Intel Xeon), summing to 32 s.", "r²SCAN relaxation (12 atoms, 75 k-points, 4 steps): 11 s on 4 vCPUs (Intel Xeon).", "r²SCAN single point with band energies, 2 runs (12 atoms, 75 k-points): 9 s (bands at 8 k-points) and 25 s (bands at 82 k-points) on 4 vCPUs (Intel Xeon).", "r²SCAN+SOC single point with band energies (12 atoms, 36 k-points, bands at 9 k-points): 17 s on 4 vCPUs (Intel Xeon).", "r²SCAN+SOC single point with band energies (12 atoms, 36 k-points, with a search for the band edges over many further k-points): 8 s on 16 vCPUs (Intel Xeon).", "Together these used 9.1 vCPU-minutes."]}}